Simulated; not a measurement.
{"formula": "BaMg10Ag2", "space_group": "Fmmm", "property": "relaxed structure and formation energy", "method": {"name": "r²SCAN", "program": "dft", "known_error": "On alloys and other crystals with few anions or none in our tests, it missed measured formation enthalpies by 0.05 eV per atom and volumes by 1.5% on average. Its competing phases and elements may have used any of our builds. Put on one zero, their energies agreed within 0.13 meV per atom in nine of ten, but about one magnetic run in fifty ended in another state."}, "notes": ["A learned potential took the relaxation's first steps, and DFT finished it. No distortion of lower symmetry was looked for, except any that an order of spins or orbitals brings, so the crystal may be unstable against one.", "The hull is built from a list of measured and predicted phases of these elements, in the same method. Most of those were relaxed by a learned potential and then loosely by DFT, which in a few left the potential's cell as it was.", "In our tests the cohesive energies of 22 transition metals missed by 0.4 eV per atom on average, and a compound carries its elements' errors in proportion.", "The states at the Fermi level are averaged over about 0.1 eV.", "A label such as Mg1 counts that element's sites, in the structure's order.", "The formation energy is relative to bcc Ba, hcp Mg and fcc Ag.", "Our list of phases has no other structure of this formula, so none was compared."], "values": {"formation_energy_eV_per_atom": -0.092, "energy_above_hull_meV_per_atom": 38, "cohesive_energy_eV_per_atom": 2.01, "band_gap_eV": 0.0, "states_at_fermi_level_per_eV_per_atom": 0.57, "unenhanced_sommerfeld_coefficient_mJ_per_K2_per_mol_of_atoms": 1.34, "density_g_per_cm3": 3.2, "volume_Å3_per_atom": 23.81, "magnetic_order": "none", "dimensions_of_bonding": 3, "is_polar": false, "nearest_neighbours_Å": {"Ag–Ag": 2.88, "Mg–Ag": 2.88, "Mg–Mg": 2.88, "Ba–Mg": 3.66}, "neighbours": {"Ba": "16 Mg (4 at 3.66, 8 at 3.71 and 4 at 3.90 Å) and 4 Ag at 3.97 Å", "Mg1": "10 Mg (2 at 2.88, 4 at 3.07 and 4 at 3.26 Å) and 2 Ba at 3.90 Å [icosahedron]", "Mg2": "2 Ag at 2.88 Å, 8 Mg at 3.07 to 3.49 Å and 2 Ba at 3.71 Å [distorted icosahedron]", "Mg3": "2 Ag at 3.04 Å, 11 Mg at 3.06 to 3.68 Å and 1 Ba at 3.66 Å", "Ag": "2 Ag at 2.88 Å, 8 Mg (4 at 2.88 and 4 at 3.04 Å) and 2 Ba at 3.97 Å [icosahedron]"}, "lowest_mixture_of_other_formulas": [{"formula": "BaMg9Ag2", "space_group": "I4_1/amd", "share_of_atoms": 0.825, "formation_energy_eV_per_atom": -0.14, "structure_is_from": "Alexandria"}, {"formula": "BaMg11", "space_group": "I4_1/amd", "share_of_atoms": 0.098, "formation_energy_eV_per_atom": -0.057, "structure_is_from": "Alexandria"}, {"formula": "Mg26Ag7", "space_group": "Fm-3", "share_of_atoms": 0.077, "formation_energy_eV_per_atom": -0.117, "structure_is_from": "the Materials Project"}], "energy_above_that_mixture_meV_per_atom": 38}, "structure": {"cell": {"a": 5.765, "b": 14.499, "c": 14.811}, "sites": [["Ba", "4a", 0, 0, 0], ["Mg", "8e", 0.25, 0.25, 0], ["Mg", "16m", 0, 0.107, 0.3821], ["Mg", "16m", 0, 0.171, 0.1815], ["Ag", "8d", 0.25, 0, 0.25]], "relaxed_in": "r²SCAN", "before_relaxation": {"source": "a calculated one from the Alexandria database", "space_group": "Fmmm", "cell": {"a": 5.773, "b": 14.617, "c": 14.849}, "sites": [["Ba", "4a", 0, 0, 0], ["Mg", "8e", 0.25, 0.25, 0], ["Mg", "16m", 0, 0.1062, 0.3839], ["Mg", "16m", 0, 0.1702, 0.1816], ["Ag", "8d", 0.25, 0, 0.25]]}}, "notes_on_the_results": {"notes": ["The relaxed crystal is itself among the listed phases, one from Alexandria.", "No moments survive from a start with parallel spins."]}, "run_times": {"relaxation_and_ground_state": ["The learned potential PET-MAD, first guess at the structure, which DFT may not use (13 atoms): 12 s on 4 vCPUs (AMD EPYC).", "r²SCAN single point, 3 runs (13 atoms): from 13 s (108 k-points, light settings) to 24 s (108 k-points, spin-polarised, light settings) on 4 vCPUs (AMD EPYC), summing to 60 s.", "r²SCAN single point (13 atoms, 320 k-points): 15 s on 16 vCPUs (AMD EPYC).", "r²SCAN relaxation (13 atoms, 160 k-points, 4 steps): 13 s on 16 vCPUs (AMD EPYC).", "r²SCAN single point with band energies (13 atoms, 160 k-points, bands at 136 k-points): 16 s on 16 vCPUs (AMD EPYC).", "Together these used 17 vCPU-minutes."]}}